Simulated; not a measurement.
{"material": "amorphous SiO₂/largely crystalline HfO₂ with an oxide layer of 50% Pa and 50% Ti, at 3.6×10¹⁴ cations/cm²", "family": "thinner and thicker dipole layers between amorphous silica and largely crystalline hafnia", "design": {"dopant": "Pa", "codopant": "Ti", "share": 50, "cations": 4}, "added_cations_1e14_per_cm2": {"Pa": 1.81, "Ti": 1.81}, "method": "Learned potentials made this structure. NEP89 quenched the two films, and PET-MAD relaxed them, and then, with every mass set to 25 u, melted the middle of the stack at 5000 K, held it at 3200 K for 4.5 ps, cooled it to 1400 K in 9 ps and then to 100 K, and relaxed it. r²SCAN at 500 eV (PAW, Γ point, dipole correction) then relaxed it for up to 12 steps, towards 0.12 eV/Å. Atoms tagged 0 stayed where the potentials put them, and those tagged 2 moved as one body. The undoped stacks' and crystalline oxides' values were calculated beforehand in the DFT code, with the same PAW files. A threshold shift is the vacuum step of a blank, which is the same stack with a layer of HfO₂, less this stack's. The blank's layer has as many cations as this one. What HSE06 adds to the blank is taken from a blank with eight. No cell was tested for whether bonds still join the silica to the hafnia.", "check_against_measurements": "At this dose the method failed its check. With La, Al and Y, mean shifts from the blank were 0.165 V off, where predicting no shift gives 0.166, though the three came out in the measured order. From the stack with no layer, which wasn't the check's zero, they were 0.05 V off. The measured values were interpolated or scaled from other doses, and the other elements and quantities are unchecked at this one. No measured shift was compared for Pa. Measured with Ti alone, in other stacks: about +0.25 V for 1 nm of its oxide (Maeng et al., Applied Physics Letters 96, 082905, 2010).", "limits": "There is no silicon channel, gate metal or fixed charge, and the layer was put at the interface by hand. The potentials have no explicit long-range electrostatics. PET-MAD's energies favour large dipoles more than r²SCAN's do, so it probably exaggerates differences between layers. The slab's free faces can set its gap. The melt's height is fixed by an assumed volume for each oxide, which the added thickness mostly repeats.", "note": "This is one small glass. Its step scatters from glass to glass by 0.6 to 1.2 V, depending on the layer, so only the mean of many is a prediction. A state's shares are as the DFT code divides it among the atoms, and another division would give other shares.", "zero_of_the_shifts": "The blank only adds HfO₂ to HfO₂, which should shift nothing, yet its vacuum step lies 0.21 ± 0.05 V from that of the stack with no layer, for an unknown cause. So the zero of these shifts is unsure by about that much, and those from the blank were mostly more negative than the measured ones. This layer's mean shift is negative from the blank and positive from the stack with no layer, so the calculation doesn't show which way it moves a threshold.", "threshold_shift_of_all_cells_V": {"mean": -0.113, "standard_error": 0.058, "cells": 128, "mean_from_the_stack_with_no_layer": 0.1}, "r2SCAN": {"vacuum_step_hafnia_less_silica_eV": -1.259, "slab_gap_eV": 2.889, "highest_filled_state_shares": {"O": 0.95, "Si": 0.0, "Hf": 0.05, "Pa": 0.0, "Ti": 0.0}, "lowest_empty_state_shares": {"O": 0.09, "Si": 0.0, "Hf": 0.01, "Pa": 0.88, "Ti": 0.01}, "threshold_shift_V": -0.616, "largest_force_left_eV_per_angstrom": 0.045, "dopants": {"Pa": {"effective_coordination_number": 4.51, "oxygen_bond_angstrom": 2.126, "share_of_its_oxygens_on_Si": 0.1, "share_of_its_oxygens_on_Hf": 0.7}, "Ti": {"effective_coordination_number": 4.7, "oxygen_bond_angstrom": 1.914, "share_of_its_oxygens_on_Si": 0.18, "share_of_its_oxygens_on_Hf": 0.73}}, "Si_O_Si_bridges": 43, "oxygens_on_one_Si": 10, "O_O_bonds": 0}, "structure_from_the_learned_potentials": {"cell_angstrom": [10.5, 10.5, 28.0], "elements": "O Si Si Si O O O Si O O O Si Si O Si O Si Si Si O Si O O Si O O O Si Si O O O O O Si O O Si O O Si O O O O Si O O Si O O O O Si O Si O O O Si Si O O Si O O O O O O O O Hf O O Hf O O O O Hf O O Hf Hf O Hf O O O Hf O Hf O O O O O Hf O Hf O O O Hf O O Hf O O Hf Hf O O Hf O O O O Hf Hf O O O O Hf O Hf O O Hf O O O Hf O O O Hf O Hf O O Hf O O O O O O O Pa Ti O Pa Ti O", "tags": "1110001111100100011011100101100111000101100000110010101100000111001000012121221112122112221111122121211122121111212222112211112222121122222211211111111111111", "positions_angstrom": [[1.84, 4.221, 16.881], [4.192, 3.78, 11.576], [6.335, 7.478, 9.269], [1.159, 3.825, 6.066], [6.919, 7.622, 6.082], [6.469, 1.469, 6.303], [10.154, 4.101, 10.002], [9.159, 3.336, 11.055], [1.537, 0.694, 12.648], [9.556, 10.464, 12.868], [4.016, 9.977, 11.523], [8.874, 3.632, 6.391], [10.361, 4.846, 8.566], [8.119, 8.189, 12.502], [3.841, 4.795, 5.87], [1.033, 4.197, 7.652], [7.846, 0.888, 6.98], [7.236, 1.01, 10.036], [4.657, 10.041, 10.021], [4.77, 3.497, 5.471], [6.756, 7.279, 12.19], [1.72, 9.605, 10.496], [2.754, 6.65, 14.892], [8.081, 8.376, 6.965], [1.217, 0.791, 8.302], [8.38, 4.47, 11.88], [1.856, 8.238, 7.483], [6.522, 3.536, 15.493], [0.708, 10.331, 9.502], [8.982, 2.022, 6.685], [10.392, 9.069, 8.935], [2.539, 7.315, 11.724], [5.481, 8.681, 9.856], [3.435, 4.905, 12.436], [2.26, 1.358, 7.2], [3.602, 4.779, 7.469], [3.718, 9.927, 8.693], [8.084, 9.836, 12.541], [2.317, 4.683, 5.277], [7.964, 2.404, 10.449], [7.036, 4.439, 12.775], [7.567, 8.204, 8.525], [1.594, 2.268, 6.051], [10.159, 4.002, 5.44], [4.715, 6.122, 5.548], [6.066, 3.047, 6.354], [6.821, 5.986, 13.165], [5.599, 0.894, 9.979], [0.318, 7.854, 7.959], [0.245, 6.421, 8.732], [10.084, 2.557, 12.169], [8.157, 9.908, 6.424], [7.059, 10.216, 13.72], [4.162, 3.597, 8.411], [10.328, 0.766, 10.477], [2.786, 1.684, 13.232], [7.372, 3.883, 5.829], [3.384, 2.216, 8.012], [7.768, 0.681, 8.566], [3.17, 9.232, 7.317], [5.41, 7.195, 6.558], [4.1, 3.981, 9.964], [6.762, 6.702, 10.634], [0.027, 0.994, 12.074], [5.585, 6.609, 8.073], [2.811, 0.039, 6.423], [5.762, 3.762, 12.025], [9.612, 7.793, 6.838], [8.996, 4.578, 7.714], [4.389, 8.449, 6.626], [5.712, 3.369, 7.926], [5.504, 8.142, 12.648], [4.093, 0.121, 22.294], [10.221, 9.085, 15.533], [5.566, 0.122, 20.909], [2.456, 0.151, 18.222], [2.801, 8.879, 22.666], [8.086, 7.12, 20.715], [6.822, 7.229, 17.146], [1.856, 5.406, 19.133], [1.739, 8.347, 15.38], [8.089, 3.621, 20.716], [1.677, 1.926, 19.09], [4.094, 3.622, 22.297], [6.678, 5.374, 21.201], [6.62, 9.005, 19.095], [1.308, 2.369, 16.144], [5.561, 7.123, 20.907], [10.495, 1.871, 22.717], [10.494, 8.873, 22.72], [5.018, 9.715, 13.795], [5.458, 4.757, 15.614], [2.699, 3.631, 18.606], [6.827, 1.82, 18.929], [4.693, 3.822, 18.286], [2.84, 0.122, 20.708], [5.242, 8.87, 22.722], [1.586, 8.974, 19.109], [9.346, 3.621, 22.297], [4.374, 6.877, 18.048], [1.427, 5.376, 21.195], [9.584, 5.16, 18.512], [4.564, 0.105, 18.113], [5.896, 2.069, 15.758], [1.431, 1.874, 21.194], [0.31, 7.125, 20.904], [7.431, 10.121, 16.776], [6.681, 1.872, 21.202], [3.076, 8.816, 17.071], [5.435, 8.906, 15.544], [5.262, 8.742, 17.476], [5.691, 5.452, 17.465], [5.566, 3.623, 20.91], [10.029, 3.31, 16.73], [1.43, 8.874, 21.192], [0.315, 0.123, 20.903], [10.492, 5.373, 22.72], [5.239, 5.373, 22.723], [1.304, 0.429, 16.634], [5.273, 1.923, 17.59], [9.344, 7.122, 22.297], [8.092, 0.116, 20.716], [9.385, 1.499, 18.552], [3.214, 2.061, 17.18], [9.091, 6.569, 16.42], [8.205, 10.413, 18.622], [2.838, 3.624, 20.713], [9.348, 0.12, 22.296], [8.052, 5.374, 22.67], [8.055, 1.874, 22.672], [8.427, 6.789, 18.561], [2.798, 5.378, 22.666], [6.939, 5.415, 19.064], [1.948, 2.604, 14.295], [6.679, 8.872, 21.2], [2.834, 7.131, 20.711], [0.313, 3.624, 20.904], [2.802, 1.875, 22.665], [4.091, 7.124, 22.295], [5.242, 1.872, 22.723], [2.388, 7.257, 18.452], [2.955, 9.149, 13.929], [8.052, 8.871, 22.673], [8.658, 3.304, 18.415], [9.134, 8.661, 18.161], [0.307, 5.094, 14.798], [7.652, 10.362, 11.083], [7.291, 3.814, 16.954], [4.039, 0.981, 13.914], [1.145, 6.92, 16.934], [7.36, 3.598, 14.131], [1.772, 5.917, 13.274], [0.119, 5.242, 16.532], [0.76, 7.679, 13.638], [8.394, 8.501, 15.795], [2.441, 9.018, 12.059], [3.339, 2.441, 11.904]]}, "structure_after_r2SCAN": {"cell_angstrom": [10.5, 10.5, 28.0], "elements": "O Si Si Si O O O Si O O O Si Si O Si O Si Si Si O Si O O Si O O O Si Si O O O O O Si O O Si O O Si O O O O Si O O Si O O O O Si O Si O O O Si Si O O Si O O O O O O O O Hf O O Hf O O O O Hf O O Hf Hf O Hf O O O Hf O Hf O O O O O Hf O Hf O O O Hf O O Hf O O Hf Hf O O Hf O O O O Hf Hf O O O O Hf O Hf O O Hf O O O Hf O O O Hf O Hf O O Hf O O O O O O O Pa Ti O Pa Ti O", "tags": "1110001111100100011011100101100111000101100000110010101100000111001000012121221112122112221111122121211122121111212222112211112222121122222211211111111111111", "positions_angstrom": [[1.684, 4.368, 16.71], [4.146, 3.842, 11.54], [6.319, 7.497, 9.253], [1.159, 3.825, 6.066], [6.919, 7.622, 6.082], [6.469, 1.469, 6.303], [10.158, 4.092, 9.992], [9.112, 3.355, 11.014], [1.533, 0.772, 12.606], [9.59, 10.488, 12.8], [4.019, 10.046, 11.54], [8.874, 3.632, 6.391], [10.361, 4.846, 8.566], [8.191, 8.196, 12.388], [3.841, 4.795, 5.87], [1.033, 4.197, 7.652], [7.846, 0.888, 6.98], [7.198, 1.036, 10.01], [4.638, 10.058, 10.031], [4.77, 3.497, 5.471], [6.791, 7.328, 12.131], [1.719, 9.617, 10.492], [2.573, 6.802, 14.672], [8.081, 8.376, 6.965], [1.217, 0.791, 8.302], [8.334, 4.526, 11.784], [1.856, 8.238, 7.483], [6.458, 3.661, 15.372], [0.707, 10.336, 9.492], [8.982, 2.022, 6.685], [10.392, 9.069, 8.935], [2.759, 7.371, 11.663], [5.484, 8.711, 9.851], [3.325, 4.927, 12.396], [2.26, 1.358, 7.2], [3.602, 4.779, 7.469], [3.718, 9.927, 8.693], [8.14, 9.837, 12.486], [2.317, 4.683, 5.277], [7.916, 2.437, 10.412], [7.009, 4.512, 12.705], [7.567, 8.204, 8.525], [1.594, 2.268, 6.051], [10.159, 4.002, 5.44], [4.715, 6.122, 5.548], [6.066, 3.047, 6.354], [6.829, 6.054, 13.127], [5.57, 0.923, 9.948], [0.318, 7.854, 7.959], [0.245, 6.421, 8.732], [10.015, 2.58, 12.144], [8.157, 9.908, 6.424], [7.182, 10.154, 13.748], [4.162, 3.597, 8.411], [10.327, 0.807, 10.432], [2.768, 1.779, 13.168], [7.372, 3.883, 5.829], [3.384, 2.216, 8.012], [7.768, 0.681, 8.566], [3.17, 9.232, 7.317], [5.41, 7.195, 6.558], [4.078, 4.053, 9.938], [6.754, 6.708, 10.604], [0.026, 1.043, 12.023], [5.585, 6.609, 8.073], [2.811, 0.039, 6.423], [5.707, 3.853, 12.0], [9.612, 7.793, 6.838], [8.996, 4.578, 7.714], [4.389, 8.449, 6.626], [5.712, 3.369, 7.926], [5.586, 8.244, 12.596], [3.977, 0.292, 22.111], [10.056, 9.043, 15.268], [5.449, 0.293, 20.726], [2.329, 0.31, 18.028], [2.684, 9.049, 22.483], [7.969, 7.291, 20.531], [6.714, 7.391, 16.995], [1.749, 5.574, 18.953], [1.63, 8.538, 15.237], [7.972, 3.792, 20.532], [1.546, 2.088, 18.892], [3.977, 3.792, 22.113], [6.561, 5.545, 21.017], [6.503, 9.18, 18.92], [1.156, 2.521, 15.996], [5.444, 7.293, 20.723], [10.378, 2.042, 22.534], [10.377, 9.044, 22.536], [5.01, 9.842, 13.661], [5.375, 4.869, 15.433], [2.568, 3.801, 18.418], [6.705, 1.99, 18.762], [4.564, 3.99, 18.094], [2.723, 0.293, 20.525], [5.125, 9.041, 22.539], [1.478, 9.136, 18.92], [9.229, 3.792, 22.114], [4.257, 7.02, 17.86], [1.31, 5.547, 21.012], [9.496, 5.332, 18.398], [4.43, 0.252, 17.946], [5.843, 2.196, 15.66], [1.314, 2.044, 21.01], [0.193, 7.296, 20.721], [7.336, 10.35, 16.626], [6.564, 2.042, 21.019], [2.965, 8.97, 16.879], [5.447, 9.03, 15.427], [5.142, 8.887, 17.342], [5.588, 5.601, 17.282], [5.449, 3.793, 20.726], [9.877, 3.539, 16.486], [1.313, 9.045, 21.009], [0.198, 0.294, 20.72], [10.375, 5.544, 22.536], [5.122, 5.544, 22.539], [1.178, 0.543, 16.419], [5.131, 2.074, 17.448], [9.227, 7.293, 22.113], [7.975, 0.286, 20.533], [9.275, 1.711, 18.359], [3.077, 2.206, 17.007], [8.962, 6.696, 16.295], [8.104, 10.617, 18.456], [2.721, 3.795, 20.529], [9.232, 0.29, 22.112], [7.935, 5.545, 22.487], [7.938, 2.045, 22.488], [8.331, 6.955, 18.392], [2.681, 5.549, 22.482], [6.841, 5.569, 18.88], [1.898, 2.713, 14.191], [6.562, 9.043, 21.016], [2.717, 7.302, 20.527], [0.196, 3.795, 20.721], [2.685, 2.046, 22.482], [3.974, 7.295, 22.112], [5.125, 2.042, 22.539], [2.273, 7.406, 18.277], [3.047, 9.288, 13.934], [7.935, 9.042, 22.489], [8.535, 3.517, 18.283], [8.994, 8.846, 17.953], [0.222, 5.412, 14.538], [7.602, 10.416, 11.095], [7.199, 4.02, 16.813], [4.055, 1.132, 13.847], [1.051, 7.085, 16.745], [7.352, 3.66, 14.044], [1.705, 6.106, 13.031], [-0.048, 5.441, 16.296], [0.948, 8.134, 13.205], [8.162, 8.692, 15.637], [2.355, 9.037, 12.094], [3.305, 2.488, 11.812]]}, "run_times": ["melt and quench of 2 cells with the learned potential PET-MAD, 64 runs (157 atoms): 2,881 to 5,072 s each on 4 vCPUs (AMD EPYC, Intel Xeon).", "r²SCAN relaxation, 128 runs (157 atoms): 194 to 1,286 s each on 16 vCPUs (AMD EPYC, Intel Xeon).", "HSE06 single point, 4 runs (157 atoms): 409 to 692 s each on 16 vCPUs (AMD EPYC)."]}